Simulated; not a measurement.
{"material": "amorphous In₆₉Sn₁₉W₇Mg₅ oxide", "nominal_atomic_percent": {"In": 25.79, "Mg": 1.87, "O": 62.62, "Sn": 7.1, "W": 2.62}, "how_its_cells_were_made": "The learned potential PET-MAD-S 1.6 cooled 6 melts of about 101 atoms (starting temperature 3200 to 3500 K) at 73 to 670 K/ps, with its pressure corrected to DFT's, to 45% of their starting temperature, and then to 300 K in a few ps. VASP, in r²SCAN+rVV10 without spin, then relaxed each glass's atoms and volume at 0 K. Springs kept the hot anions from pairing. So fast a quench leaves more disorder than a real glass has, and the composition may really crystallise or unmix.", "cell": "Number 5 of 6. One cell's values scatter about the glass's.", "atoms_in_the_cell": {"In": 26, "Mg": 2, "O": 63, "Sn": 8, "W": 2}, "structure": {"method": "A learned potential's quench, last relaxed in r²SCAN+rVV10 by our DFT code.", "cubic_cell_side_angstrom": 11.018, "positions_angstrom": {"In": [[2.61, 3.07, 4.1], [4.66, 3.82, 6.52], [3.24, 6.21, 1.15], [7.29, 9.64, 4.91], [9.23, 8.98, 10.84], [1.55, 2.47, 7.05], [10.13, 7.99, 5.94], [8.36, 6.85, 2.97], [1.07, 7.79, 9.41], [4.15, 9.17, 10.27], [5.06, 7.09, 4.63], [6.53, 1.89, 4.35], [3.86, 1.04, 1.32], [1.86, 6.0, 6.76], [8.45, 3.67, 1.22], [1.41, 10.99, 9.7], [9.37, 0.15, 2.38], [7.49, 5.13, 6.19], [9.83, 3.07, 8.85], [7.08, 8.43, 7.69], [9.97, 10.83, 7.67], [4.54, 6.45, 8.51], [6.62, 6.85, 10.98], [1.43, 9.63, 1.71], [5.72, 4.51, 2.93], [2.26, 4.04, 9.9]], "Mg": [[6.47, 9.79, 1.78], [3.91, 9.14, 7.13]], "O": [[10.44, 2.7, 6.39], [0.73, 8.92, 3.73], [6.63, 4.97, 0.95], [8.86, 1.79, 4.31], [1.29, 5.76, 2.3], [0.24, 0.59, 3.16], [9.73, 1.97, 1.31], [2.91, 1.94, 9.72], [0.74, 3.81, 8.47], [5.53, 8.92, 3.45], [6.83, 5.97, 4.11], [5.9, 0.19, 5.39], [5.95, 0.33, 8.69], [5.24, 8.48, 8.62], [2.64, 2.57, 2.14], [4.27, 5.9, 2.93], [3.96, 4.37, 0.12], [3.43, 10.63, 8.7], [2.71, 7.66, 8.0], [5.14, 0.95, 2.94], [6.69, 3.23, 6.0], [7.59, 2.92, 10.44], [4.64, 3.33, 4.39], [3.24, 4.89, 8.15], [0.31, 3.31, 3.52], [5.76, 8.54, 6.05], [1.77, 1.47, 5.23], [4.56, 7.19, 10.81], [8.42, 9.74, 6.8], [9.62, 4.74, 10.31], [7.12, 3.04, 2.69], [8.81, 8.26, 4.34], [0.55, 1.07, 8.23], [2.75, 10.75, 3.04], [0.08, 9.92, 6.14], [8.74, 4.52, 7.84], [9.44, 5.4, 1.96], [9.11, 4.62, 4.79], [5.26, 3.06, 8.56], [3.05, 7.01, 5.19], [3.12, 9.98, 5.55], [2.07, 9.17, 10.63], [8.42, 6.94, 6.96], [2.68, 8.0, 2.15], [5.27, 1.76, 10.71], [10.68, 9.62, 9.29], [8.04, 7.72, 9.52], [3.76, 1.82, 7.1], [0.75, 3.62, 0.42], [7.61, 8.03, 1.35], [10.97, 6.86, 7.87], [1.73, 6.04, 10.58], [5.41, 5.81, 6.55], [6.28, 5.54, 9.34], [7.61, 10.7, 3.13], [0.43, 6.52, 5.21], [4.84, 10.28, 0.76], [7.79, 10.55, 0.23], [10.39, 9.69, 1.32], [2.35, 4.1, 5.87], [10.39, 7.18, 10.65], [1.62, 0.58, 0.66], [8.87, 1.2, 8.85]], "Sn": [[5.75, 3.87, 10.38], [4.45, 10.49, 4.13], [0.71, 2.09, 1.74], [1.35, 10.62, 4.68], [9.28, 6.17, 8.8], [1.69, 7.15, 3.73], [7.25, 1.0, 10.06], [0.03, 5.53, 0.69]], "W": [[9.98, 3.09, 4.72], [4.36, 1.35, 8.74]]}}, "density": {"method": "The volume that VASP's r²SCAN+rVV10 gave after the learned potential's quench.", "known_error": "It was 4% from the measured density (root mean square) in 45 oxide glasses and dense films.", "g_per_cm3": 6.65}, "thermal_conductivity": {"method": "Calculated by the harmonic theory of Allen and Feldman, in r²SCAN+rVV10 without spin, by our plane-wave PAW DFT code. That relaxed the cell's atoms again at its volume, to 0.003 eV/Å, and found its force constants by perturbation theory, at 500 eV and Γ. They were interpolated to 4×4×4 wavevectors, with the long-ranged forces of the Born charges. A mode's diffusivity sums its couplings to the others by the heat flux, and we gave that sum's delta function a Gaussian's standard deviation of 1 meV, which is four spacings of the lower half of the modes. The modes have Bose–Einstein statistics, and the structure is frozen at every temperature. Anharmonicity, the long free paths of sound waves, any electrons' heat and a film's interfaces are left out.", "known_error": "It usually reads low, and it failed its check on films. For about 55 bulk oxide glasses at room temperature, it gave a median 0.8 of the measured value, and 0.65 to 1.1 for eight in ten. About a quarter of those were measured as diffusivities, which we multiplied by our own heat capacities. For 19 oxide and nitride films the median was 0.8 too, but that range was 0.5 to 1.6, and it predicted the changes between one laboratory's films no better than assuming none. In–Zn and In–Ga–Zn oxides read 0.45 to 0.75, and no oxide of Hf or Zr could be checked. Other temperatures are nearly unchecked, and the cold values can be much lower still, as Si₃N₄'s was at 100 K.", "at_300_k_w_per_m_k": 0.758, "along_x_y_and_z_at_300_k_w_per_m_k": [0.82, 0.726, 0.726], "by_temperature_w_per_m_k": {"100 K": 0.424, "150 K": 0.555, "200 K": 0.648, "250 K": 0.713, "300 K": 0.758, "400 K": 0.812, "500 K": 0.842, "600 K": 0.859}}, "dielectric_response": {"method": "Perturbation theory in r²SCAN+rVV10 by our DFT code, on a shifted 2×2×2 mesh, with the ions' part from the harmonic modes at Γ. One soft mode can dominate that part in a cell.", "known_error": "These weren't themselves checked against measurements. In 356 oxide cells both constants were a median 2% above those of a method in VASP, whose static constant erred by about 25% against measured oxides. That one was 1.6 to 1.8 times too high for five of nine films with much La or Zr, and only 0.4 to 0.6 of the four highest measured constants, those of Nb₂O₅, SrTa₂O₆, LaLuO₃ and a bismuth borate.", "electronic_dielectric_constant": 4.29, "static_dielectric_constant": 13.7, "mean_born_charges_e": {"In": 3.29, "Mg": 2.2, "O": -2.09, "Sn": 3.93, "W": 5.12}}, "notes_on_the_results": {"remarks": ["3 of the 6 melts showed Bragg peaks at first, and ended amorphous only when cooled again, faster."]}, "run_times": ["r²SCAN+rVV10 relaxation, perturbation theory with a field and Allen–Feldman sums in our DFT code (101 atoms): 692 s on 16 vCPUs (AMD EPYC)."]}